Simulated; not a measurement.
{"formula": "Cu2MnV3(PO4)6", "space_group": "P1", "property": "electric field gradients and quadrupole couplings", "method": {"name": "r²SCAN+U (U = 1.7 eV on Mn and 1 eV on V)", "program": "dft", "known_error": "In our tests on 74 crystals, none a known magnet or with a U, 83 quadrupole couplings lay typically 10% from the measured ones, but small ones can be far off, and in four salts with nearly degenerate d orbitals Fe's Mössbauer splittings were mostly 1.6 to 3 times too large."}, "notes": ["The gradients are for atoms at rest. Vzz is the tensor's principal value of largest size. A coupling is the size of eQVzz/h, for the isotope's tabulated quadrupole moment Q (Stone, IAEA, INDC(NDS)-0833, 2021). A site's number counts its element's sites in the structure's order.", "The gradients are those of the magnetic state, whose order, uneven filling of the orbitals or slight distortion can give a site a gradient or an asymmetry that the structure's symmetry forbids. Where it makes a site's atoms differ, the largest is given. An NQR line leaves out the hyperfine field of that order, which would split it.", "The remaining notes are on the crystal's structure and ground state.", "r²SCAN binds monovalent Cu in oxides too weakly against divalent Cu and the metal, by about 0.1 eV for each Cu atom in our test against measurement. So it makes Cu₂O unstable against CuO and Cu, though the real one is stable.", "r²SCAN+U can choose the wrong magnetic order, or give one to a crystal that really has none.", "With a U, an order of the d orbitals can distort a crystal far more than it really does."], "caution": "Some of these results are doubtful; see the notes after them.", "structure": {"cell": {"a": 8.279, "b": 8.381, "c": 8.492, "alpha": 118.15, "beta": 91.58, "gamma": 118.88}, "sites": [["Cu", "1a", 0, 0, 0], ["Cu", "1a", 0.4953, 0.9894, 0.492], ["Mn", "1a", 0.3598, 0.2814, 0.6411], ["V", "1a", 0.1391, 0.7085, 0.8537], ["V", "1a", 0.6401, 0.7093, 0.3538], ["V", "1a", 0.8564, 0.2805, 0.1359], ["P", "1a", 0.0412, 0.7789, 0.241], ["P", "1a", 0.2501, 0.5012, 0.4611], ["P", "1a", 0.4491, 0.2072, 0.9605], ["P", "1a", 0.5492, 0.7874, 0.0356], ["P", "1a", 0.7457, 0.4825, 0.5303], ["P", "1a", 0.9549, 0.1996, 0.7419], ["O", "1a", 0.0536, 0.815, 0.0775], ["O", "1a", 0.0884, 0.3373, 0.2666], ["O", "1a", 0.1134, 0.1704, 0.6825], ["O", "1a", 0.1933, 0.6238, 0.6217], ["O", "1a", 0.2363, 0.9362, 0.3998], ["O", "1a", 0.249, 0.0222, 0.9381], ["O", "1a", 0.3055, 0.3669, 0.4901], ["O", "1a", 0.379, 0.8079, 0.9953], ["O", "1a", 0.4175, 0.6803, 0.4434], ["O", "1a", 0.4439, 0.1872, 0.771], ["O", "1a", 0.4907, 0.424, 0.1225], ["O", "1a", 0.5229, 0.5835, 0.8796], ["O", "1a", 0.5581, 0.8087, 0.2268], ["O", "1a", 0.5814, 0.2998, 0.5429], ["O", "1a", 0.6072, 0.1724, 0.9987], ["O", "1a", 0.6848, 0.6135, 0.4976], ["O", "1a", 0.7484, 0.982, 0.0676], ["O", "1a", 0.7561, 0.0231, 0.5771], ["O", "1a", 0.8114, 0.3744, 0.3714], ["O", "1a", 0.8808, 0.8053, 0.3072], ["O", "1a", 0.9107, 0.655, 0.7229], ["O", "1a", 0.9345, 0.168, 0.9084], ["O", "1a", 0.9846, 0.5456, 0.1629], ["O", "1a", 0.9974, 0.4233, 0.8034]], "relaxed_in": "r²SCAN+U (U = 1.7 eV on Mn and 1 eV on V)", "starting_structure": "a calculated one from the Materials Project"}, "values": {"sites": {"Cu1": {"Vzz_1e21_V_per_m2": -11.8, "asymmetry": 0.26, "Vzz_axis": "at 87° to its shortest bond (to O)", "isotope": "63Cu", "quadrupole_coupling_size_MHz": 62.9, "highest_NQR_line_MHz": 31.8}, "Cu2": {"Vzz_1e21_V_per_m2": -14.2, "asymmetry": 0.67, "Vzz_axis": "at 86° to its shortest bond (to O)", "isotope": "63Cu", "quadrupole_coupling_size_MHz": 75.6, "highest_NQR_line_MHz": 40.6}, "Mn": {"Vzz_1e21_V_per_m2": -6.83, "asymmetry": 0.82, "isotope": "55Mn", "quadrupole_coupling_size_MHz": 54.5, "highest_NQR_line_MHz": 14.8}, "V1": {"Vzz_1e21_V_per_m2": -7.76, "asymmetry": 0.74, "isotope": "51V", "quadrupole_coupling_size_MHz": 9.76, "highest_NQR_line_MHz": 1.97}, "V2": {"Vzz_1e21_V_per_m2": -8.87, "asymmetry": 0.43, "isotope": "51V", "quadrupole_coupling_size_MHz": 11.2, "highest_NQR_line_MHz": 2.34}, "V3": {"Vzz_1e21_V_per_m2": -9.28, "asymmetry": 0.49, "isotope": "51V", "quadrupole_coupling_size_MHz": 11.7, "highest_NQR_line_MHz": 2.44}, "P1": {"Vzz_1e21_V_per_m2": -1.99, "asymmetry": 0.78}, "P2": {"Vzz_1e21_V_per_m2": 1.0, "asymmetry": 0.76}, "P3": {"Vzz_1e21_V_per_m2": -1.01, "asymmetry": 0.74}, "P4": {"Vzz_1e21_V_per_m2": -2.84, "asymmetry": 0.25}, "P5": {"Vzz_1e21_V_per_m2": 1.24, "asymmetry": 0.58}, "P6": {"Vzz_1e21_V_per_m2": -1.32, "asymmetry": 0.1}, "O1": {"Vzz_1e21_V_per_m2": 9.17, "asymmetry": 0.77, "isotope": "17O", "quadrupole_coupling_size_MHz": 5.67, "highest_NQR_line_MHz": 1.56}, "O2": {"Vzz_1e21_V_per_m2": 9.37, "asymmetry": 0.41, "isotope": "17O", "quadrupole_coupling_size_MHz": 5.8, "highest_NQR_line_MHz": 1.69}, "O3": {"Vzz_1e21_V_per_m2": 10.6, "asymmetry": 0.22, "isotope": "17O", "quadrupole_coupling_size_MHz": 6.56, "highest_NQR_line_MHz": 1.95}, "O4": {"Vzz_1e21_V_per_m2": 10.4, "asymmetry": 0.15, "isotope": "17O", "quadrupole_coupling_size_MHz": 6.45, "highest_NQR_line_MHz": 1.92}, "O5": {"Vzz_1e21_V_per_m2": 10.1, "asymmetry": 0.51, "isotope": "17O", "quadrupole_coupling_size_MHz": 6.23, "highest_NQR_line_MHz": 1.79}, "O6": {"Vzz_1e21_V_per_m2": 9.36, "asymmetry": 0.87, "isotope": "17O", "quadrupole_coupling_size_MHz": 5.79, "highest_NQR_line_MHz": 1.57}, "O7": {"Vzz_1e21_V_per_m2": 11.1, "asymmetry": 0.17, "isotope": "17O", "quadrupole_coupling_size_MHz": 6.9, "highest_NQR_line_MHz": 2.06}, "O8": {"Vzz_1e21_V_per_m2": 9.74, "asymmetry": 0.12, "isotope": "17O", "quadrupole_coupling_size_MHz": 6.03, "highest_NQR_line_MHz": 1.8}, "O9": {"Vzz_1e21_V_per_m2": 9.17, "asymmetry": 0.73, "isotope": "17O", "quadrupole_coupling_size_MHz": 5.67, "highest_NQR_line_MHz": 1.57}, "O10": {"Vzz_1e21_V_per_m2": 10.1, "asymmetry": 0.72, "isotope": "17O", "quadrupole_coupling_size_MHz": 6.23, "highest_NQR_line_MHz": 1.72}, "O11": {"Vzz_1e21_V_per_m2": 10.6, "asymmetry": 0.13, "isotope": "17O", "quadrupole_coupling_size_MHz": 6.55, "highest_NQR_line_MHz": 1.96}, "O12": {"Vzz_1e21_V_per_m2": 9.08, "asymmetry": 0.14, "isotope": "17O", "quadrupole_coupling_size_MHz": 5.62, "highest_NQR_line_MHz": 1.68}, "O13": {"Vzz_1e21_V_per_m2": 9.02, "asymmetry": 0.47, "isotope": "17O", "quadrupole_coupling_size_MHz": 5.58, "highest_NQR_line_MHz": 1.61}, "O14": {"Vzz_1e21_V_per_m2": 9.44, "asymmetry": 0.88, "isotope": "17O", "quadrupole_coupling_size_MHz": 5.84, "highest_NQR_line_MHz": 1.58}, "O15": {"Vzz_1e21_V_per_m2": 9.88, "asymmetry": 0.11, "isotope": "17O", "quadrupole_coupling_size_MHz": 6.12, "highest_NQR_line_MHz": 1.83}, "O16": {"Vzz_1e21_V_per_m2": 9.76, "asymmetry": 0.14, "isotope": "17O", "quadrupole_coupling_size_MHz": 6.04, "highest_NQR_line_MHz": 1.81}, "O17": {"Vzz_1e21_V_per_m2": 9.19, "asymmetry": 0.74, "isotope": "17O", "quadrupole_coupling_size_MHz": 5.69, "highest_NQR_line_MHz": 1.57}, "O18": {"Vzz_1e21_V_per_m2": 9.39, "asymmetry": 0.85, "isotope": "17O", "quadrupole_coupling_size_MHz": 5.81, "highest_NQR_line_MHz": 1.58}, "O19": {"Vzz_1e21_V_per_m2": 10.2, "asymmetry": 0.2, "isotope": "17O", "quadrupole_coupling_size_MHz": 6.31, "highest_NQR_line_MHz": 1.88}, "O20": {"Vzz_1e21_V_per_m2": 10.1, "asymmetry": 0.15, "isotope": "17O", "quadrupole_coupling_size_MHz": 6.27, "highest_NQR_line_MHz": 1.87}, "O21": {"Vzz_1e21_V_per_m2": 9.27, "asymmetry": 0.41, "isotope": "17O", "quadrupole_coupling_size_MHz": 5.74, "highest_NQR_line_MHz": 1.67}, "O22": {"Vzz_1e21_V_per_m2": 9.44, "asymmetry": 0.68, "isotope": "17O", "quadrupole_coupling_size_MHz": 5.84, "highest_NQR_line_MHz": 1.63}, "O23": {"Vzz_1e21_V_per_m2": 9.69, "asymmetry": 0.15, "isotope": "17O", "quadrupole_coupling_size_MHz": 6.0, "highest_NQR_line_MHz": 1.79}, "O24": {"Vzz_1e21_V_per_m2": 10.5, "asymmetry": 0.21, "isotope": "17O", "quadrupole_coupling_size_MHz": 6.5, "highest_NQR_line_MHz": 1.93}}}, "ground_state": {"method": "r²SCAN+U", "program": "dft", "energy_above_hull_meV_per_atom": 39, "magnetic_order": "ferrimagnetic", "kind_of_order_is_decided_in_this_method": false}, "notes_on_the_results": {"notes": ["By Löwdin's projections, Cu1's d orbitals hold 9.49 electrons, and dxy + dx²−y² − (dxz + dyz)/2 − dz² is −0.43, with z along the axis of Vzz; Cu2's d orbitals hold 9.41 electrons, and dxy + dx²−y² − (dxz + dyz)/2 − dz² is −0.47, with z along the axis of Vzz. These counts move charge from anions to cations, so they compare only between sites with like neighbours, and to about 0.03 electron. A positive imbalance makes Vzz more positive, but uneven p orbitals, which aren't counted, often outweigh it.", "At Mn, V1, V2, V3, P1, P2, P3, P4, P5, P6, O1, O2, O3, O4, O5, O6, O7, O8, O9, O10, O11, O12, O13, O14, O15, O16, O17, O18, O19, O20, O21, O22, O23 and O24, a coarser mesh of k-points may change the gradient by up to a quarter, or by 0.04 × 10²¹ V/m² where it is small.", "Where the asymmetry is near 1, Vzz's sign and axis say little.", "The remaining notes are on the crystal's structure and ground state.", "The crystal's relaxation began in space group R3 with 36 atoms in the primitive cell, and didn't keep that symmetry.", "The magnetic order is undecided, since the lowest states are too close to rank with confidence.", "The electrons with a U may settle in several states, and this is the lowest that a search found in this cell.", "The ground state's Fermi level lies about 0.1 eV above a gap of about 0.5 eV, with 1 electron between them for every 36 atoms.", "The crystal comes out as a metal with its U, which suits insulators: a U favours moments, and an order of charges or orbitals that would open a gap can be missed."]}, "run_times": {"this_property": ["r²SCAN+U single point with electric field gradients, 2 runs (36 atoms, spin-polarised): 5.7 min (5×5×5 k-mesh) and 20 min (252 k-points) on 16 vCPUs (AMD EPYC).", "r²SCAN+U single point (36 atoms, 6×6×6 k-mesh, spin-polarised): 12 min on 16 vCPUs (AMD EPYC).", "Together these used 10 vCPU-hours."]}}